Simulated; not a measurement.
{"formula": "Ba8Pt3Cu", "space_group": "R-3m", "property": "one free layer's structure and bands, and the energy to peel it off the crystal", "method": {"name": "r²SCAN+rVV10", "program": "dft", "known_error": "Layers with moments or a Hubbard U are all but untested against measurement, and in our tests of r²SCAN+rVV10 on others its exfoliation energies lay within the wide scatter of measurements for three crystals and 35% under the one measurement for a fourth, and of gapless layers only graphene has been compared, whose work function it put 0.3 eV too low."}, "notes": ["The layer's values leave out spin–orbit coupling.", "r²SCAN can give a metal moments that the real one lacks, so the layer's may be false, and so may the bands that it has with them.", "The layer was relaxed with about 14 Å of vacuum between its images, keeping its symmetry, and wasn't tested for distortions or unstable vibrations. Its cell is converged to about 0.3% by its stress, with any steps made between relaxations in fixed cells.", "The space group and the ground state are the bulk crystal's, as are the sizes of the errors in the later notes, though their warnings about the method hold for the layer too."], "caution": "Some of these results are doubtful; see the notes after them.", "values": {"exfoliation_energy_meV_per_Å2": 31.5, "exfoliation_energy_meV_per_atom": 190, "exfoliation_energy_from_a_better_stacking_meV_per_Å2": 31.8, "layer_band_gap_eV": 0.0, "layer_states_at_fermi_level_per_eV_per_atom": 0.89, "layer_work_function_eV": 2.65, "layer_magnetic_order": "ferromagnetic", "layer_net_moment_μB_per_formula_unit": 1.06, "layer_thickness_between_outermost_nuclei_Å": 3.31, "layer_strain_when_freed_percent": 0.3, "layer_spacing_in_the_crystal_Å": 7.46, "shortest_contact_between_layers_Å": 4.82}, "structure": {"free_layer": {"layer_group_in_its_standard_setting": "p-3m1", "cell": {"a": 9.174, "b": 9.174, "gamma": 120.0}, "columns": ["element", "x", "y", "height_Å"], "atoms": [["Ba", 0.6667, 0.3333, -1.656], ["Ba", 0.1709, 0.3418, -1.65], ["Ba", 0.1709, 0.8291, -1.65], ["Ba", 0.6582, 0.8291, -1.65], ["Ba", 0.3418, 0.1709, 1.65], ["Ba", 0.8291, 0.1709, 1.65], ["Ba", 0.8291, 0.6582, 1.65], ["Ba", 0.3333, 0.6667, 1.656], ["Pt", 0.0, 0.5, 0.0], ["Pt", 0.5, 0.0, 0.0], ["Pt", 0.5, 0.5, 0.0], ["Cu", 0.0, 0.0, 0.0]], "relaxed_in": "r²SCAN+rVV10"}, "bulk_crystal": {"cell": {"a": 9.143, "c": 22.381}, "sites": [["Ba", "6c", 0, 0, 0.2425], ["Ba", "18h", 0.1621, 0.8379, 0.0911], ["Pt", "9d", 0.5, 0, 0.5], ["Cu", "3b", 0, 0, 0.5]], "relaxed_in": "r²SCAN+rVV10", "starting_structure": "a calculated one from the Alexandria database"}}, "ground_state": {"method": "r²SCAN+rVV10", "program": "dft", "energy_above_hull_meV_per_atom": 40, "magnetic_order": "none", "kind_of_order_is_decided_in_this_method": false}, "notes_on_the_results": {"notes": ["Those differ slightly, which adds to the error of any difference between the runs, and can by itself fail a check.", "By an estimate from runs of rigid layers, the crystal would gain 0.2 meV/Å² by sliding its layers to another stacking.", "Unlike the crystal, the free layer has moments, from a start with parallel spins, which alone was tried.", "The shortest contact between the crystal's layers is Ba–Ba, which may be partly a chemical bond, unlike those in the van der Waals crystals of our tests.", "The remaining notes are on the crystal's structure and ground state.", "The magnetic order is undecided, since the lowest states are too close to rank with confidence."]}, "run_times": {"this_property": ["r²SCAN+rVV10 single point, 8 runs (12 atoms, 324 k-points): 15 to 44 s each on 16 vCPUs (AMD EPYC), summing to 3.9 min.", "r²SCAN+rVV10 single point (12 atoms, 36 k-points, cell with vacuum): 79 s on 4 vCPUs (AMD EPYC).", "r²SCAN+rVV10 single point, 3 runs (12 atoms, 36 k-points, spin-polarised, cell with vacuum): 64 to 82 s each on 16 vCPUs (AMD EPYC), summing to 3.6 min.", "r²SCAN+rVV10 relaxation in a fixed cell, 3 runs (12 atoms, 36 k-points, spin-polarised, cell with vacuum, 4 steps): 2.4 to 2.6 min each on 16 vCPUs (AMD EPYC), summing to 7.6 min.", "r²SCAN+rVV10 single point with band energies (12 atoms, 36 k-points, bands at 46 k-points, spin-polarised, cell with vacuum): 2.2 min on 16 vCPUs (AMD EPYC).", "Together these used 4.7 vCPU-hours."]}}